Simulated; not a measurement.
{"material": "amorphous Si₈₀La₈Mg₆Ti₆ oxide", "family": "silicate, aluminate and oxynitride glasses", "design": {"Al": 0, "Mg": 6, "Sr": 0, "La": 8, "Y": 0, "Sc": 0, "Ta": 0, "Ti": 6, "nitrogen": 0}, "nominal_atomic_percent": {"Si": 27.59, "La": 2.76, "Mg": 2.07, "Ti": 2.07, "O": 65.52}, "method": "A learned potential (a NEP fitted to r²SCAN) cooled 16 melts of about 400 atoms from 4000 K at 7 K/ps in LAMMPS. Anions were kept from pairing in the melts, and any percentage of N in the name is of the anions. The densities and neighbours are the potential's, at 300 K, over the 16 that stayed amorphous. The mean coordination counts the anions around a cation, which lie within 3.2 Å of La, 2.7 Å of Mg, 2.1 Å of Si and 2.55 Å of Ti. The neighbours are counted in the same way. The rest are means over small cells, which the potential quenched faster. r²SCAN in the DFT code relaxed the atoms without spin, in a cell whose volume the potential had set, and HSE06 was run on the result. A gap lies between a cell's highest filled and lowest empty levels at Γ, so tail and defect states count. The formation energy is from the elements' crystals and O₂ and N₂ molecules, with no correction. The quench is many orders of magnitude faster than any real melt's, and the glass has no hydrogen or pores, so a deposited film may be denser or lighter. This composition may crystallise or unmix when it is really melted.", "check_against_measurements": {"summary": "This method's density was compared with 56 measurements on bulk silicate, aluminate and oxynitride glasses, of which 23 were new after the potential's last refit. It was 4% low on average and 11% low at worst, in the only glass with Ta, and a change between two glasses was off by 3.7% (root mean square). Only one glass had Ti, and every one with nitrogen also had Mg, Sr, Sc, Y or La. The number density is the same quantity over the known mean mass, so it has the same errors. No deposited film was compared, and nor was any gap, formation energy or coordination number.", "properties": {"density": {"bar": "met", "least_change_taken_as_resolved": "8%"}, "number density": {"bar": "met", "least_change_taken_as_resolved": "8%"}}}, "density_g_per_cm3": {"mean": 2.575, "standard_error": 0.013}, "atoms_per_nm3": {"mean": 65.857, "standard_error": 0.338}, "mean_coordination": {"mean": 4.248, "standard_error": 0.012}, "formation_energy_ev_per_atom": {"mean": -2.967, "standard_error": 0.007}, "r2scan_gap_ev": {"mean": 3.386, "standard_error": 0.172}, "hse06_gap_ev": {"mean": 4.71, "standard_error": 0.171}, "each_glass_density_g_per_cm3": [2.494, 2.637, 2.635, 2.533, 2.611, 2.585, 2.531, 2.565, 2.679, 2.53, 2.575, 2.592, 2.557, 2.502, 2.591, 2.579], "neighbours": {"La": {"O": {"number": 6.426, "distance_angstrom": 2.559}}, "Mg": {"O": {"number": 4.485, "distance_angstrom": 2.071}}, "Si": {"O": {"number": 4.002, "distance_angstrom": 1.627}}, "Ti": {"O": {"number": 4.398, "distance_angstrom": 1.879}}}, "small_cells": {"asked": 6, "relaxed": 6, "with_hse06": 6, "whose_relaxation_ended_early": 0, "with_crystalline_order": 0}, "run_times": ["a learned potential's quench at 7 K/ps in LAMMPS, 4 melts to a run, 4 runs (400 to 401 atoms): 3,210 to 4,188 s each on 4 vCPUs (AMD EPYC).", "a learned potential's quench of 6 small cells in LAMMPS (81 atoms): 187 s on 4 vCPUs (AMD EPYC).", "r²SCAN relaxation, 6 runs (78 to 81 atoms): 29 to 46 s each on 16 vCPUs (AMD EPYC).", "r²SCAN single point, 6 runs (78 to 81 atoms): 6 to 12 s each on 16 vCPUs (AMD EPYC, Intel Xeon).", "HSE06 single point, 6 runs (78 to 81 atoms): 11 to 19 s each on 16 vCPUs (AMD EPYC)."]}